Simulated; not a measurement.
{"formula": "YSb3", "space_group": "Pmm2", "property": "optical response and colour of a metal", "method": {"name": "r²SCAN+rVV10", "program": "dft", "known_error": "In our tests on 21 metals, its reflectance near 633 nm missed the measured one by 4 percentage points in the median, but by 19 to 28 in copper, TiN and AuAl₂, and in an earlier test by 38 in VN."}, "notes": ["The spectrum is that of independent particles, without local fields or spin–orbit coupling. The free electrons' damping isn't calculated, but taken as 0.1 eV. The transitions between bands are smeared by 0.1 eV, and their lifetimes, which would smooth peaks and dips, are left out.", "A reflectance is a flat surface's at normal incidence, and the colour is that of its mirror reflection in daylight. They and ε are means over polarisations. The film is free-standing and has that mean ε, and the sunlight is AM1.5G. The sphere is far smaller than the wavelength, and a value for a range is a mean over photon energy. The dip is the lowest clear local minimum from 390 to 750 nm, and its place is only rough.", "The lowest plasmon is taken as the first energy at which ε₁ rises through zero with an ε₂ under 2, or under 5 if that zero is sharp. The strongest peak of energy loss can lie far higher. Over 8 eV ε₁ often grazes zero, so the plasmon can be many eV wide, and another zero could have counted. Its energy hasn't been tested against measurement."], "values": {"unscreened_plasma_energy_of_free_electrons_eV": 1.89, "least_unscreened_plasma_energy_over_polarisations_eV": 0.72, "polarisation_of_plasmon_and_onset": "along b", "lowest_plasmon_eV": 14.9, "interband_onset_eV": null, "reflectance_percent": {"450 nm": 59, "550 nm": 57, "633 nm": 54, "650 nm": 55}, "permittivity_at_633_nm": {"ε1": 9.8, "ε2": 26}, "dip_in_reflectance": {"wavelength_nm": 630, "reflectance_percent": 54}, "interband_ε2": {"0.5 eV": 57, "0.75 eV": 48, "1 eV": 41, "1.25 eV": 29, "1.5 eV": 24, "2 eV": 28, "3 eV": 15, "5 eV": 8.8}, "colour_CIELAB": {"L*": 80, "a*": -1, "b*": -2, "C*": 3}, "sunlight_absorbed_by_an_opaque_piece_percent": 41, "daylight_through_a_10_nm_film_percent": 16, "width_of_hyperbolic_range_eV": 0.14, "absorption_of_a_small_sphere_in_water_um2_per_um3": {"400 to 700 nm": 13, "700 to 1350 nm": 3.8}, "mean_interband_ε2_from_800_to_2500_nm": 39}, "structure": {"cell": {"a": 4.352, "b": 6.187, "c": 4.472}, "sites": [["Y", "1a", 0, 0, 0], ["Sb", "1b", 0, 0.5, 0.0944], ["Sb", "1c", 0.5, 0, 0.5094], ["Sb", "1d", 0.5, 0.5, 0.6637]], "relaxed_in": "r²SCAN+rVV10", "starting_structure": "a calculated one from the Alexandria database"}, "ground_state": {"method": "r²SCAN+rVV10", "program": "dft", "energy_above_hull_meV_per_atom": 99, "magnetic_order": "none"}, "notes_on_the_results": {"notes": ["The free electrons' plasma energy is 1.89 eV (1.0 along a, 3.0 along b and 0.7 along c). The plasmon is given for light polarised along b, where the crystal conducts best. That polarisation's ε₁ first rises through zero at 0.22 eV, but with an ε₂ of 160 that is too damped to count as a plasmon. The lowest zero that is sharp, or has little loss, is the plasmon at 14.90 eV.", "Up to 8 eV, the mean ε₂ of the transitions between bands has a local peak of 29 at 2.1 eV. For light polarised along b, the ε₂ of the transitions between bands is already over 1 at 0.3 eV, the lowest energy that is looked at, so no onset is given. A clear window, in which it stays under 1 just above the plasmon, is looked for only where the plasmon lies under 5 eV.", "At 633 nm, by axis, ε is 4.8 + 30i along a, −1.1 + 9.7i along b and 26 + 38i along c. Depending on the polarisation, it reflects 58% along a, 44% along b and 59% along c, a contrast of 15 points.", "The absorption of a small sphere of it in water has no strong, clear peak between 0.5 and 5 eV, but rises to 61 μm² per μm³ by 5 eV. The sphere's plasmon needs ε₁ near −3.5 and a small ε₂.", "From 1.23 eV to 1.37 eV the crystal is hyperbolic: ε₁ is negative for one polarisation and positive for another, and in both larger in size than ε₂. The loss matters least at 1.32 eV, where ε is 7.1 + 38i along a, −23 + 21i along b and 26 + 21i along c. Its lower end is set by the negative ε₁, and just beyond it ε is −29 + 30i along b. Its upper end is set by the negative ε₁, and just beyond it ε is −18 + 19i along b."]}, "run_times": {"this_property": ["r²SCAN+rVV10 single point with independent-particle optics (4 atoms, 490 k-points, 245-point k-mesh for the optics, 68 bands, k·p interpolation between the k-points): 43 s on 4 vCPUs (AMD EPYC)."]}}